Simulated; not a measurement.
{"formula": "Na4Cr3UO14", "space_group": "P-1", "property": "refractive index and optical absorption", "method": {"name": "r²SCAN by independent particles, moved to HSE06's gap, without excitons, local fields, phonons or spin–orbit coupling", "program": "dft", "known_error": "In our tests on 54 crystals with direct gaps over 1.2 eV, it missed the refractive index measured below the gap by 3% on average, while Abbe numbers were about a quarter too high, and absorption near the edge was often only half the measured."}, "notes": ["The onsets share the error of HSE06's gap.", "Coordinates of k are in the reciprocal axes of the conventional cell.", "The remaining notes are on the crystal's structure and ground state.", "Where empty 5f levels set the gap, that in r²SCAN can be far narrower than a hybrid functional's, and we haven't tested it against measurement.", "With spin–orbit coupling a gap in r²SCAN is usually too narrow, so it needn't be nearer the real one than the gap without."], "caution": "Some of these results are doubtful; see the notes after them.", "structure": {"cell": {"a": 7.122, "b": 8.449, "c": 11.494, "alpha": 80.51, "beta": 79.11, "gamma": 69.58}, "sites": [["Na", "2i", 0.0433, 0.4102, 0.1754], ["Na", "2i", 0.2206, 0.9632, 0.7147], ["Na", "2i", 0.2686, 0.7187, 0.0146], ["Na", "2i", 0.3459, 0.3496, 0.5426], ["Cr", "2i", 0.0214, 0.7631, 0.544], ["Cr", "2i", 0.2519, 0.1621, 0.9762], ["Cr", "2i", 0.4788, 0.5812, 0.7606], ["U", "2i", 0.3178, 0.8817, 0.2658], ["O", "2i", 0.0473, 0.5748, 0.6124], ["O", "2i", 0.0502, 0.0973, 0.3545], ["O", "2i", 0.063, 0.3312, 0.9491], ["O", "2i", 0.1274, 0.8306, 0.2114], ["O", "2i", 0.1444, 0.1851, 0.545], ["O", "2i", 0.2293, 0.0043, 0.925], ["O", "2i", 0.2421, 0.7659, 0.466], ["O", "2i", 0.247, 0.6732, 0.8224], ["O", "2i", 0.2509, 0.1267, 0.1234], ["O", "2i", 0.369, 0.4639, 0.1403], ["O", "2i", 0.4638, 0.2865, 0.3467], ["O", "2i", 0.4688, 0.194, 0.9119], ["O", "2i", 0.4851, 0.0774, 0.6792], ["O", "2i", 0.507, 0.5951, 0.2962]], "relaxed_in": "r²SCAN", "starting_structure": "a measured one from the Crystallography Open Database"}, "values": {"refractive_index_at_long_wavelengths": 1.95, "electronic_permittivity": 3.79, "refractive_index_at_589_nm": 2.02, "refractive_index_at_589_nm_by_polarisation": {"at 37° from a": 2.0, "at 52° from b": 2.03, "at 52° from c": 2.04}, "birefringence_at_long_wavelengths": 0.022, "birefringence_at_589_nm": 0.041, "abbe_number": 18, "onset_of_direct_absorption_at_1_per_μm_eV": 3.92, "onset_above_band_gap_eV": 0.07, "onset_of_direct_absorption_at_10_per_μm_eV": 4.18, "direct_absorption_at_589_nm_per_μm": 0, "efficiency_of_an_ideal_solar_cell_0.5_μm_thick_by_direct_absorption_percent": 0.1}, "ground_state": {"method": "r²SCAN", "program": "dft", "energy_above_hull_meV_per_atom": 0, "magnetic_order": "none"}, "notes_on_the_results": {"notes": ["Every transition is moved up by 1.42 eV, which makes the least direct gap 3.87 eV, as in HSE06. That is also its band gap, to within 0.02 eV.", "The transition across r²SCAN's least direct gap, at a point near k = (0.1, −0.19, 0.11), is forbidden or nearly so: its Kane energy 2|p|²/m is under 0.01 eV. No transition at that point up to 3.0 eV higher has a mean Kane energy of 1 eV.", "Some polarisation reaches 1 per μm at 3.91 eV, and at 4.01 eV all of them do, a spread of 0.10 eV. The first polarisation lies at 45° from c and the last at 36° from c, 81° apart.", "Up to 11 eV, the mean ε₂, smoothed by 0.1 eV, has peaks of 5.2 at 5.1 eV, 4.3 at 7.0 eV and 4.9 at 8.6 eV.", "With an empty 5f shell, the real absorption can begin far under HSE06's gap. UO₃'s begins about 1 eV under it (Wei et al., Chem. Sci. 16, 6744, 2025), and uranyl salts absorb from 2.5 eV (Skrodzki et al., Sci. Rep. 8, 11629, 2018), though our HSE06 gives UO₂F₂ a gap of 5.0 eV. If p, d or f levels of uranium form a band edge, spin–orbit coupling mixes them, which can brighten a weak or forbidden transition, though not one that parity forbids, and can shrink the spread between polarisations. r²SCAN misplaces the f levels of uranium, so the transitions from or to them are unreliable.", "Spin–orbit coupling, which is left out, narrows the least direct gap by 0.12 eV, and may move the onsets by as much.", "A uranyl group also absorbs light from about 2.5 eV (Skrodzki et al., 2018, Sci. Rep. 8, 11629), by an excitation within the group, which a band gap leaves out.", "The remaining notes are on the crystal's structure and ground state.", "The ground state's band edges weren't searched for again with spin–orbit coupling, so its gap with that may be too wide."]}, "run_times": {"this_property": ["HSE06 single point with band energies (44 atoms, 18 k-points, bands at 8 k-points): 12 min on 32 vCPUs (Intel Xeon).", "r²SCAN single point with independent-particle optics (44 atoms, 32 k-points, 16-point k-mesh for the optics, 364 bands, k·p interpolation between the k-points): 65 s on 16 vCPUs (AMD EPYC).", "r²SCAN single point with independent-particle optics (44 atoms, 32 k-points, 1 k-point for the optics, 117 empty bands): 66 s on 16 vCPUs (Intel Xeon).", "Together these used 6.7 vCPU-hours."]}}